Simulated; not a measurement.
{"formula": "Co2SnAs", "space_group": "P2_1/c", "property": "orbital make-up of the electronic states", "method": {"name": "r²SCAN, with Löwdin's projections of the states", "program": "our DFT code", "known_error": "In our tests on 61 crystals, our DFT code and VASP agreed within 0.05 eV on a centre and 1 point on a share nine times in ten, but another choice of orbitals often changes a share by 10 to 60% of itself, and typically moves a centre by 0.1 eV, or by 0.3 for an early metal's d and 0.7 for a metal's p."}, "notes": ["Our DFT code projects the states on free atoms' orbitals, made orthogonal by Löwdin's method, and our own script averages over energy, so counts and shares are approximate.", "A shell's centre is the mean energy of the middle 80% of its filled states, over all its element's atoms, and its marks are the means around their 10% and 90% points. Its count includes its share of the bonds, so a formally empty shell has one too.", "Energies are from the Fermi level, and states are counted down to −12 eV, or −17 for Sn 5s, Sn 5p, As 4s and As 4p. A shell may have gaps between its marks, so its centre is a mean and needn't be a level. Weight in a distant band can pull a mark far out, and the centre too.", "Densities of states are of both spins, and are converged to about 5%, except beside narrow peaks and in dips. Those at the Fermi level are averaged over about 0.1 eV, so beside a steep edge they take in its tail.", "The rest of the states lies in shells that aren't named, such as most elements' outer s, or in no orbital, as between the atoms. Most metals' empty p shells aren't projected on, so their neighbours' counts and shares take in part of that weight.", "These states are calculated without spin–orbit coupling, which would split Sn 5p.", "The remaining notes are on the crystal's structure and ground state.", "r²SCAN puts the magnetic metals Cr, Fe and Co too low in energy beside many of their compounds, so one that has been made can seem unstable, most of all where that element is among its competing phases. r²SCAN puts grey tin, the reference for Sn, about 0.1 eV per atom too far below white tin, the metal (against the real difference in Mehl et al., arXiv:2010.07168). So a metal's formation energy can be about 0.1 eV too high for each Sn atom, as our fit to measured intermetallics also finds, with a wide scatter. That changes its energy above the hull only where elemental Sn is a competing phase."], "caution": "The crystal's structure or ground state is in some doubt; see the notes after the results.", "structure": {"cell": {"a": 7.089, "b": 6.19, "c": 5.328, "beta": 90.19}, "sites": [["Co", "4e", 0.0919, 0.2052, 0.4972], ["Co", "4e", 0.3295, 0.7191, 0.0036], ["Sn", "4e", 0.3829, 0.1002, 0.2193], ["As", "4e", 0.1224, 0.5622, 0.2989]], "relaxed_in": "r²SCAN", "starting_structure": "a calculated one from the Alexandria database"}, "values": {"filled_shells": {"Co 3d": {"electrons_per_atom": 8.0, "centre_eV": -1.95, "lower_mark_eV": -4.0, "upper_mark_eV": -0.8}, "Sn 5s": {"electrons_per_atom": 1.5, "centre_eV": -7.88, "lower_mark_eV": -10.3, "upper_mark_eV": -3.9}, "Sn 5p": {"electrons_per_atom": 2.7, "centre_eV": -3.88, "lower_mark_eV": -8.6, "upper_mark_eV": -1.5}, "As 4s": {"electrons_per_atom": 1.6, "centre_eV": -12.27, "lower_mark_eV": -13.8, "upper_mark_eV": -7.2}, "As 4p": {"electrons_per_atom": 3.6, "centre_eV": -4.82, "lower_mark_eV": -7.5, "upper_mark_eV": -2.3}}, "states_at_the_fermi_level_per_eV_per_atom": 0.099, "mean_states_per_eV_per_atom_in_ranges_from_the_fermi_level": {"−1.5 to 0 eV": 1.14, "−0.3 to 0 eV": 0.15, "0 to 0.3 eV": 0.64, "0 to 1.5 eV": 0.53}, "shares_at_the_fermi_level_percent": {"Co 3d": 77, "As 4p": 10, "Sn 5p": 7, "As 4s": 2, "Sn 5s": 2, "the rest": 3}, "states_at_the_fermi_level_per_eV_per_atom_of_its_element": {"Co 3d": 0.15, "Sn 5s": 0.007, "Sn 5p": 0.026, "As 4s": 0.008, "As 4p": 0.038}}, "ground_state": {"method": "r²SCAN", "program": "our DFT code", "energy_above_hull_meV_per_atom": 27, "magnetic_order": "antiferromagnetic"}, "notes_on_the_results": {"notes": ["Within 1.5 eV of the Fermi level the density of states, per eV and atom and averaged over about 0.1 eV, is highest (2.40) at −1.10 eV. It stays above half of that from −2.78 to −0.78 eV, which reaches beyond those 1.5 eV. Within 1.5 eV of the Fermi level it is lowest (0.086) at −0.05 eV.", "The remaining notes are on the crystal's structure and ground state.", "DFT often gives a metal weak moments that the real one lacks, so this one's may not be real.", "The ground state's bands, in r²SCAN, touch or overlap only slightly, and that functional can close a real gap."]}, "run_times": {"this_property": ["Our DFT code, r²SCAN single point with density of states (16 atoms, 210 k-points, 1,430-point k-mesh for the density of states, spin-polarised): 9.0 min on 16 vCPUs (Intel Xeon)."]}}